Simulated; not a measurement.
{"property": "adsorption energy", "adsorbate": "Hhfac", "adsorbate_name": "hexafluoroacetylacetone (enol)", "adsorbate_formula": "C5H2F6O2", "surface": "bare Mo(110)", "series": ["Adsorption of the β-diketones on bare Mo(110), changing the end groups", "Adsorption of Hhfac on the close-packed faces of bare metals, changing the metal", "Adsorption of Hhfac on the metals, nitrides and oxides that meet in selective deposition, changing the surface"], "definition": "The energy of the slab with one adsorbate, less those of the relaxed clean slab and the free adsorbate, so that a negative one means binding. It has no zero-point, thermal or spin–orbit term.", "method": "Plane-wave PAW DFT, with a dipole correction and Gaussian smearing of 0.2 eV, extrapolated to none. r²SCAN+rVV10 relaxed the slabs at a cutoff of 570 eV with a Γ-centred 3×3 mesh. rev-vdW-DF2 and vdW-DF2 each relaxed the lowest structure and its references again, with no search of its own (so a looser form may be lower in it) and with the slab scaled to its own lattice, at 510 eV (570 for vdW-DF2). The free adsorbate is in a box, at Γ with 0.01 eV of smearing, relaxed from a conformer that the learned potential OrbMol chose. The DFT code's cutoffs are the middle of a smooth edge, and its single points have its search for lower electronic states. The slab's runs have no spin.", "slab": "The slab was cut from the bulk crystal, with 4 atomic layers. The lowest 2 are held at the bulk's places. Its cell has 64 Mo, and one adsorbate on one side, which is 0.89 per nm².", "search": "The learned potential PET-MAD with D3 and another learned potential proposed poses from 240 starts and 48 further moves. DFT took a few steps in 10 trials, and went on to relax 4. The search was for the whole molecule, and didn't look for its reactions, whose products may lie much lower. Starts were put in contact, so a barrier may lie between the gas and a structure here.", "known_errors": "Against 16 measured energies of NH₃ and small organic molecules on Cu, Ag, Au and Pt, r²SCAN+rVV10 failed our check. It missed them by 0.22 eV on average (31% of their mean), always binding too strongly, and changes between like cases by 0.22 eV (42%). The other methods' errors in the energies were 11% in rev-vdW-DF2, 34% in vdW-DF2 and 55% in RPBE (4 cases). None of those adsorbates had F. Against the RPA on its own structures, on Cu, Ru, Mo and TiN, r²SCAN+rVV10 bound molecules more strongly by 0.42 eV on average (44%, in 38 cases), and atoms and radicals by 0.45 eV (12%, in 17). rev-vdW-DF2 did so by 21% and 13%. In 70 random cases, two searches that were at least as thorough as this one differed by over 0.05 eV in five (by up to 1.2 eV, or about 50%), and in a sixth only one of them found a minimum with the molecule whole. So a lower structure is missed in a few per cent or more. In 25 cases, 1.3 to 2 times the area moved the energy by 0.02 eV on average (1%), and 0.19 at most. On ten metallic faces two more held layers moved CO's and O's energies by 0.06 eV on average (2%), and by 0.13 at most.", "adsorption_energy_eV": {"r²SCAN+rVV10": -3.65, "rev-vdW-DF2": -3.16, "vdW-DF2": -2.13}, "agreement": "The 3 functionals agree on the sign. They span 1.52 eV, or 42% of r²SCAN+rVV10's value.", "log10_of_the_desorption_rate_per_s": {"about": "Only an estimate, which takes the binding energy for the barrier. Its prefactor of 1e16 per second is assumed, and could be off by two or three powers of ten. Each 0.1 eV of error in the energy is about another, and r²SCAN+rVV10 mostly binds too strongly, so the true rate is probably higher, and may lie outside the range. A reaction may come first.", "150 °C": {"r²SCAN+rVV10": -27, "range_over_the_functionals": [-27, -9]}, "300 °C": {"r²SCAN+rVV10": -16, "range_over_the_functionals": [-16, -3]}}, "in_r²SCAN+rVV10": {"geometry": {"about": "A bond here is a distance within 0.4 Å of the sum of two covalent radii, or 0.3 Å with H.", "binding": "2 of its C are each bonded to 1 Mo of the surface; 2 of its O are each bonded to 2 Mo of the surface; 1 of its C is bonded to 2 Mo of the surface.", "bonds_to_the_surface": {"adsorbate C (which had bonds to 2 C and 1 O) to surface Mo": {"ang": [2.16, 2.22], "bond_index_ICOBI": [0.53, 0.49]}, "adsorbate O (which had bonds to 1 C) to surface Mo": {"ang": [2.1, 2.2], "bond_index_ICOBI": [0.41, 0.32]}, "adsorbate O (which had bonds to 1 C and 1 H) to surface Mo": {"ang": [2.31, 2.56], "bond_index_ICOBI": [0.21, 0.1]}, "adsorbate C (which had bonds to 2 C and 1 H) to surface Mo": {"ang": [2.43, 2.49], "bond_index_ICOBI": [0.28, 0.23]}}, "height_of_its_lowest_O_over_the_outermost_Mo_ang": 1.69, "its_most_changed_bonds_free_and_adsorbed_ang": {"C–O": [[1.233, 1.406], [1.307, 1.456]], "C–C": [[1.363, 1.469], [1.428, 1.466], [1.541, 1.507], [1.518, 1.498]], "C–F": [[1.338, 1.38], [1.324, 1.346], [1.338, 1.348], [1.345, 1.355]]}, "largest_move_in_the_slab_but_for_H_ang": {"Mo": 0.16}, "shortest_distance_to_its_periodic_images_ang": 4.1}, "parts_of_the_energy_eV": {"straining_the_slab": 0.31, "straining_the_adsorbate": 3.84, "between_its_periodic_images_without_the_slab": -0.01, "joining_the_two_in_those_shapes": -7.79}, "rVV10's_term_within_the_whole_eV": -0.83, "bader_charges_e": {"net_on_the_adsorbate's_atoms": -1.72, "at_its_closest_bonds_before_and_after": {"adsorbate C (which had bonds to 2 C and 1 O)": [0.7, 0.22], "adsorbate O (which had bonds to 1 C)": [-1.15, -1.15], "adsorbate C (which had bonds to 2 C and 1 H)": [0.01, -0.26], "adsorbate O (which had bonds to 1 C and 1 H)": [-1.16, -1.16]}}, "dipole_of_the_free_adsorbate_debye": 0.79, "work_function_clean_and_covered_eV": [4.74, 4.62], "d_band_centre_of_the_clean_site_from_the_fermi_level_eV": {"Mo": -0.22}, "other_relaxed_structures": [{"binding": "2 of its O are each bonded to 1 Mo of the surface; 2 of its C are each bonded to 1 Mo of the surface; 1 of its C is bonded to 2 Mo of the surface.", "closest_bonds": ["adsorbate O (which had bonds to 1 C) to surface Mo, 2.03 Å", "adsorbate C (which had bonds to 2 C and 1 O) to surface Mo, 2.18 Å"], "energy_from_the_same_zero_eV": -3.62}, {"binding": "2 of its C are each bonded to 1 Mo of the surface; 2 of its O are each bonded to 2 Mo of the surface; 1 of its C is bonded to 2 Mo of the surface; 1 of its F is bonded to 1 Mo of the surface.", "closest_bonds": ["adsorbate C (which had bonds to 2 C and 1 O) to surface Mo, 2.19 Å", "adsorbate C (which had bonds to 2 C and 1 O) to surface Mo, 2.19 Å"], "energy_from_the_same_zero_eV": -3.61}], "structure": {"about": "In Å, from the slab's nearest atom, with z along the outward normal.", "cell_ang": [[10.891, 0.0, 0.0], [-3.63, 10.268, 0.0], [0.0, 0.0, 28.0]], "adsorbate": ["O -1.27 0.32 1.64", "C -1.14 1.68 1.98", "C -2.37 2.48 2.04", "C -3.75 1.98 2.01", "O -3.94 0.54 1.94", "C -4.72 2.53 3.02", "F -4.53 3.83 3.27", "F -4.69 1.87 4.19", "F -6.02 2.40 2.57", "C -0.23 1.84 3.17", "F -0.78 1.28 4.28", "F 0.96 1.24 3.00", "F -0.01 3.13 3.46", "H -2.26 3.40 2.60", "H -3.62 0.08 2.74"], "nearest_atoms_of_the_slab": ["Mo 0.00 0.00 0.00", "Mo -3.65 2.73 -0.01", "Mo -2.75 -0.03 0.05", "Mo -0.94 2.68 0.01", "Mo -5.45 0.08 -0.07", "Mo -6.40 2.66 0.00", "Mo -1.82 5.24 -0.11", "Mo -1.85 -2.53 -0.08", "Mo 1.82 2.63 -0.07", "Mo -4.54 5.20 -0.07", "Mo 2.69 0.07 -0.07", "Mo -4.57 -2.52 -0.09"]}}, "as_the_other_functionals_relaxed_it": {"rev-vdW-DF2": {"lattice_longer_by_percent": 0.1, "bond_from_its_C_to_Mo_ang": 2.17}, "vdW-DF2": {"lattice_longer_by_percent": 2.7, "binding": "2 of its C are each bonded to 1 Mo of the surface; 1 of its O is bonded to 2 Mo of the surface; 1 of its O is bonded to 1 Mo of the surface; 1 of its C is bonded to 2 Mo of the surface.", "bond_from_its_C_to_Mo_ang": 2.24}}, "orbital_levels_from_the_vacuum_eV": {"about": "An empty level within 1.2 eV of the vacuum is left out.", "r²SCAN+rVV10": {"free_adsorbate": {"highest_filled": -7.6, "lowest_empty": -3.84}}}, "runs_below": "They are those on the slab with its adsorbate, and any that ran out of memory. The references' had like inputs, and are left out with their warnings. The first steps were stopped after six on purpose, which the DFT code can call a failure.", "run_times": ["relaxations with a learned potential, and not DFT (79 atoms): 59 s on one shared H100.", "search for poses with the learned potential PET-MAD-S 1.6.0 and D3 (79 atoms): 825 s on 16 vCPUs (AMD EPYC).", "r²SCAN+rVV10 first steps from several poses in the DFT code, 3 runs (79 atoms): 891 to 2,224 s each on 8 vCPUs (AMD EPYC, Intel Xeon).", "r²SCAN+rVV10 relaxation, 4 runs (79 atoms): 305 to 1,027 s each on 8 vCPUs (AMD EPYC, Intel Xeon).", "run in the DFT code that needed more memory, 2 runs: 310 to 428 s each on 8 vCPUs (AMD EPYC).", "r²SCAN+rVV10 single point (79 atoms): 297 s on 16 vCPUs (AMD EPYC).", "r²SCAN+rVV10 single point, 2 runs (79 atoms): 350 to 351 s each on 8 vCPUs (AMD EPYC).", "rev-vdW-DF2 relaxation (79 atoms): 361 s on 8 vCPUs (AMD EPYC).", "rev-vdW-DF2 single point (79 atoms): 98 s on 8 vCPUs (AMD EPYC).", "vdW-DF2 relaxation (79 atoms): 565 s on 8 vCPUs (AMD EPYC).", "vdW-DF2 single point (79 atoms): 58 s on 16 vCPUs (AMD EPYC)."]}